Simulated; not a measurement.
{"formula": "SiC", "space_group": "P6_3mc", "property": "a dopant's or impurity's charge states, levels and formation energy", "of": {"defect": "interstitial Ar"}, "series": ["Guests between the atoms in SiC (P6_3mc)", "Ar between the atoms in different crystals"], "results": {"r²SCAN": {"method": {"name": "r²SCAN supercell at one k-point, searched from several starting structures in PBEsol, corrected for its size, and set against HSE06's band edges, with the energies of the states that are stable or nearly so from a larger supercell of 184 atoms", "program": "VASP 6.6.1 for the supercells and the alignment of the band edges, and our DFT code for the host's permittivities, gap in HSE06 and competing phases, with our own scripts for the search, the relaxations and the size correction", "known_error": "As it's run here, against 10 measured levels of interstitials (all in Si or Ge), this method was 0.08 eV off on average, or 7% of the gap (18% at worst), where guessing mid-gap is 27% off. Any that it didn't find in the gap (2) count as at its edge. That passed our mark. The tests of the method as it's run here weren't blind: the calculation, and our rules for which values count, were refined after results on those cases had been seen, though nothing was fitted to them. Formation energies were checked only for 8 interstitial 3d metals in Si, and were 0.43 eV (16%) from measured ones on average, and mostly too low.", "formation_energies": "They are VASP's, all lowered by 0.02 eV, which is our DFT code's difference from it on single points at a charge of +1, each with its own elements. That is because VASP's PAW files here are lighter."}, "values": {"host_band_gap_in_HSE06_eV": 3.14, "stable_charges": [2, 1, 0], "transition_levels": [{"charges": "+2/+1", "above_valence_band_eV": 1.37, "below_conduction_band_eV": 1.77}, {"charges": "+1/0", "above_valence_band_eV": 1.76, "below_conduction_band_eV": 1.38}], "formation_energy_with_fermi_level_at_valence_band_top_eV": {"+2": 10.65, "+1": 12.02, "0": 13.78}, "formation_energy_with_fermi_level_in_mid_gap_eV": 13.59, "growth_for_these_energies": {"favours_the_defect": "most", "chemical_potentials_from_elements_at_0_K_eV": {"Ar": 0.0}, "in_equilibrium_with": ["elemental Ar"]}, "unpaired_electrons": {"+2": 0, "+1": 1, "0": 0}, "capture_of_a_carrier": {"charge_before": 0, "captures": "hole", "zero_phonon_line_eV": 1.76, "relaxation_energy_eV": 0.56, "mean_phonon_energy_meV": 85, "huang_rhys_factor": 6.6, "classical_barrier_to_nonradiative_capture_eV": 0.65, "emission_peak_if_radiative_eV": 1.2, "emission_width_at_300_K_eV": 0.53}}, "bader_charges": {"method": "Bader's partition of r²SCAN's density in our DFT code, on VASP's structures and spins, in units of e. They are usually much smaller than formal charges.", "by_the_cell's_charge": {"+2": {"guest": -0.08, "nearest_neighbours": [{"element": "Si", "count": 1, "mean_charge": 2.96, "in_the_perfect_crystal": 2.9}, {"element": "C", "count": 1, "mean_charge": -1.79, "in_the_perfect_crystal": -2.89}]}, "+1": {"guest": -0.18, "nearest_neighbours": [{"element": "Si", "count": 1, "mean_charge": 2.97, "in_the_perfect_crystal": 2.9}, {"element": "C", "count": 1, "mean_charge": -2.3, "in_the_perfect_crystal": -2.89}]}, "0": {"guest": -0.23, "nearest_neighbours": [{"element": "Si", "count": 1, "mean_charge": 2.97, "in_the_perfect_crystal": 2.9}, {"element": "C", "count": 1, "mean_charge": -2.79, "in_the_perfect_crystal": -2.89}]}}}, "second_code": {"method": "Our DFT code repeated the stable states in r²SCAN as single points on VASP's structures and spins, with its own PAW files and its own energies of the elements. It then searched each for a lower electronic state, with the spin free and the atoms held. The structures, the band edges, any change in a larger supercell and any hydrogen-like estimate are taken from the first calculation, so those aren't checked.", "levels_above_valence_band": {"(+2/+1)": {"VASP_eV": 1.37, "dft_eV": 1.39, "difference_as_percent_of_the_gap": 0.6}, "(+1/0)": {"VASP_eV": 1.76, "dft_eV": 1.73, "difference_as_percent_of_the_gap": -0.9}}, "formation_energy_from_the_elements_in_mid_gap": {"VASP_eV": 13.61, "dft_eV": 13.59, "difference_as_percent": -0.1}, "search_by_charge": {"+2": "It found no state more than 0.05 eV lower.", "+1": "It found no state more than 0.05 eV lower.", "0": "It found no state more than 0.05 eV lower."}}, "g0w0": {"method": "Our DFT code ran G₀W₀ from r²SCAN, without spin–orbit coupling, on the host's own cell, with a k-mesh of 6×6×2, and on the defect's closed shells, with the supercell's 96 sites and one k-point. A closed shell's quasiparticle gives the level with the atoms held, and our own code corrects that for the cell's size, taking its charge as a point. VASP's energy of the relaxation that follows is added where an electron leaves, and subtracted where one arrives. A level that takes several electrons at once is the mean of its steps. These levels weren't converged in the cell's size or checked against measurements, and a d or f level can depend strongly on the functional from which G₀W₀ starts.", "host's_gap_eV": 3.47, "levels": {"(+2/+1)": {"r²SCAN's_level_as_percent_of_HSE06's_gap": 44, "G₀W₀'s_level_above_its_valence_band_eV": 1.47, "as_percent_of_its_gap": 42, "steps": [{"from_charge": 2, "to_charge": 1, "G₀W₀'s_level_with_the_atoms_held_eV": 2.78, "r²SCAN's_relaxation_energy_in_the_first_supercell_eV": 1.37, "change_in_a_larger_supercell_eV": 0.06}]}, "(+1/0)": {"r²SCAN's_level_as_percent_of_HSE06's_gap": 56, "G₀W₀'s_level_above_its_valence_band_eV": 1.67, "as_percent_of_its_gap": 48, "steps": [{"from_charge": 0, "to_charge": 1, "G₀W₀'s_level_with_the_atoms_held_eV": 0.83, "change_in_a_larger_supercell_eV": 0.22}]}}}}, "HSE06": {"method": {"name": "HSE06 supercell at one k-point, with the atoms relaxed from where r²SCAN left them after a search in PBEsol, and corrected for its size, with r²SCAN's changes of energy in a larger supercell of 184 atoms", "program": "Our DFT code, after the semilocal runs in VASP 6.6.1, with our own scripts for the search, the relaxations and the size correction", "known_error": "As it's run here, against 9 measured levels of interstitials (all in Si or Ge), this method was 0.13 eV off on average, or 12% of the gap (28% at worst), where guessing mid-gap is 26% off. Any that it didn't find in the gap (2) count as at its edge. That missed our pass mark, since it lacked over a fifth of the levels. It gave no value for 1 more. The tests of the method as it's run here weren't blind: the calculation, and our rules for which values count, were refined after results on those cases had been seen, though nothing was fitted to them."}, "values": {"host_band_gap_eV": 3.14, "stable_charges": [2, 1, 0], "transition_levels": [{"charges": "+2/+1", "above_valence_band_eV": 1.38, "below_conduction_band_eV": 1.76}, {"charges": "+1/0", "above_valence_band_eV": 1.57, "below_conduction_band_eV": 1.57}], "capture_of_a_carrier": {"charge_before": 0, "captures": "hole", "zero_phonon_line_eV": 1.57, "relaxation_energy_eV": 0.64, "mean_phonon_energy_meV": 87, "huang_rhys_factor": 7.4, "classical_barrier_to_nonradiative_capture_eV": 0.34, "emission_peak_if_radiative_eV": 0.93, "emission_width_at_300_K_eV": 0.57}}}, "DD-RSH-CAM": {"method": {"name": "DD-RSH-CAM supercell at one k-point, with the atoms relaxed from where r²SCAN left them after a search in PBEsol, and corrected for its size, with r²SCAN's changes of energy in a larger supercell of 184 atoms", "program": "Our DFT code, after the semilocal runs in VASP 6.6.1, with our own scripts for the search, the relaxations and the size correction", "known_error": "As it's run here, against 9 measured levels of interstitials (all in Si or Ge), this method was 0.23 eV off on average, or 20% of the gap (54% at worst), and mostly too high, where guessing mid-gap is 26% off. Any that it didn't find in the gap (2) count as at its edge. That missed our pass mark, since it lacked over a fifth of the levels. It gave no value for 1 more. The tests of the method as it's run here weren't blind: the calculation, and our rules for which values count, were refined after results on those cases had been seen, though nothing was fitted to them."}, "values": {"host_band_gap_eV": 3.34, "stable_charges": [2, 1, 0], "transition_levels": [{"charges": "+2/+1", "above_valence_band_eV": 1.53, "below_conduction_band_eV": 1.81}, {"charges": "+1/0", "above_valence_band_eV": 1.73, "below_conduction_band_eV": 1.61}], "capture_of_a_carrier": {"charge_before": 0, "captures": "hole", "zero_phonon_line_eV": 1.73, "relaxation_energy_eV": 0.65, "mean_phonon_energy_meV": 87, "huang_rhys_factor": 7.5, "classical_barrier_to_nonradiative_capture_eV": 0.45, "emission_peak_if_radiative_eV": 1.08, "emission_width_at_300_K_eV": 0.58}}}}, "formation_energy_from_the_elements_in_mid_gap": {"about": "The guest comes from its element at 0 K, and any atom that it replaces returns to its own, so no compound limits their chemical potentials. The Fermi level is in the middle of HSE06's gap, and each method has its own lowest charge there. The elements have r²SCAN's structures and magnetic orders in each method, but for weak moments and moves worth under 0.05 eV, and any change that r²SCAN found in a larger supercell is added in each. Unless it's noted otherwise, the r²SCAN and rev-vdW-DF2 values are VASP's, shifted by our DFT code's difference from it on single points in r²SCAN. The HSE06 value comes from the same code and supercells as its levels, with no dispersion forces. The rev-vdW-DF2 value comes from single points in VASP on r²SCAN's structures and spins, at each charge within 0.5 eV of the lowest in r²SCAN. HSE06's and rev-vdW-DF2's formation energies haven't been checked against measurements.", "r²SCAN": {"program": "VASP, shifted towards our DFT code", "charge": 1, "energy_eV": 13.59}, "HSE06": {"program": "our DFT code", "charge": 1, "energy_eV": 13.69, "by_charge_with_fermi_level_at_valence_band_top_eV": {"+2": 10.74, "+1": 12.12, "0": 13.7}}, "rev-vdW-DF2": {"program": "VASP, shifted towards our DFT code", "charge": 1, "energy_eV": 13.13}, "agreement": {"on_the_sign": "they agree", "spread_eV": 0.56, "spread_as_percent_of_the_mean_size": 4}}, "explaining_quantities": {"about": "These are for the first supercell, and the charges that came out stable, except those whose energy is only an estimate. Each functional relaxes from the last one's structure, and stops once it's predicted to gain under 8 meV more (16 in r²SCAN, after its first step), so distances may be a few hundredths of an Å off its own minimum, or still the last one's. One k-point can split bonds that should be equal, by as much as 6% for a soft centre in a narrow gap, and so a splitting of that size doesn't show a real distortion. A guest's move off its site may be false too. Orbitals are Kohn–Sham ones at the supercell's one k-point, which misses the band edges, and count from that functional's own valence-band top with no correction for the cell's charge, so they aren't transition levels. The nearest atoms needn't all be bonded.", "host_band_edges_on_r²SCAN's_structure_with_the_mean_potentials_aligned": {"r²SCAN": {"valence_band_top_eV": 0.0, "conduction_band_bottom_eV": 2.61}, "HSE06": {"valence_band_top_eV": -0.48, "conduction_band_bottom_eV": 2.66}}, "host_static_permittivity_in_r²SCAN_principal_values": [9.8, 9.8, 10.4], "r²SCAN": {"moments_and_shares": "within VASP's atomic spheres", "by_charge": {"+2": {"nearest_atoms_Å": {"C": [1.75, 2.25], "Si": [2.13, 2.49]}, "largest_move_of_a_host_atom_Å": 1.13, "the_cell's_moment_μB": 0, "highest_filled_orbital": {"eV": -0.26, "percent_on_the_guest": 0}, "lowest_empty_orbital": {"eV": 2.54, "percent_on_the_guest": 21}}, "+1": {"nearest_atoms_Å": {"C": [2.02, 2.49], "Si": [2.04, 2.53]}, "largest_move_of_a_host_atom_Å": 1.13, "the_cell's_moment_μB": 1, "moment_on_the_guest_μB": 0.07, "highest_filled_orbital": {"eV": 0.56, "percent_on_the_guest": 13}, "lowest_empty_orbital": {"eV": 1.9, "percent_on_the_guest": 11}}, "0": {"nearest_atoms_Å": {"Si": [2.0], "C": [2.12, 2.53, 2.54]}, "largest_move_of_a_host_atom_Å": 1.13, "the_cell's_moment_μB": 0, "highest_filled_orbital": {"eV": 0.81, "percent_on_the_guest": 10}, "lowest_empty_orbital": {"eV": 2.83, "percent_on_the_guest": 0}}}}, "HSE06": {"moments_and_shares": "Hirshfeld's and Voronoi's, in our DFT code", "by_charge": {"+2": {"nearest_atoms_Å": {"C": [1.73, 2.25], "Si": [2.15, 2.49]}, "largest_move_of_a_host_atom_Å": 1.13, "the_cell's_moment_μB": 0, "highest_filled_orbital": {"eV": -0.28, "percent_on_the_guest": 0}, "lowest_empty_orbital": {"eV": 3.21, "percent_on_the_guest": 3}}, "+1": {"nearest_atoms_Å": {"C": [2.01, 2.5], "Si": [2.05, 2.54]}, "largest_move_of_a_host_atom_Å": 1.12, "the_cell's_moment_μB": 1, "moment_on_the_guest_μB": 0.09, "highest_filled_orbital": {"eV": 0.59, "percent_on_the_guest": 8}, "lowest_empty_orbital": {"eV": 2.46, "percent_on_the_guest": 8}}, "0": {"nearest_atoms_Å": {"Si": [2.02], "C": [2.12, 2.54, 2.54]}, "largest_move_of_a_host_atom_Å": 1.13, "the_cell's_moment_μB": 0, "highest_filled_orbital": {"eV": 0.79, "percent_on_the_guest": 6}, "lowest_empty_orbital": {"eV": 3.35, "percent_on_the_guest": 0}}}}, "DD-RSH-CAM": {"moments_and_shares": "Hirshfeld's and Voronoi's, in our DFT code", "by_charge": {"+2": {"nearest_atoms_Å": {"C": [1.73, 2.25], "Si": [2.15, 2.49]}, "largest_move_of_a_host_atom_Å": 1.13, "the_cell's_moment_μB": 0, "highest_filled_orbital": {"eV": -0.28, "percent_on_the_guest": 0}, "lowest_empty_orbital": {"eV": 3.43, "percent_on_the_guest": 2}}, "+1": {"nearest_atoms_Å": {"C": [2.01, 2.5], "Si": [2.04, 2.54]}, "largest_move_of_a_host_atom_Å": 1.12, "the_cell's_moment_μB": 1, "moment_on_the_guest_μB": 0.09, "highest_filled_orbital": {"eV": 0.56, "percent_on_the_guest": 8}, "lowest_empty_orbital": {"eV": 2.76, "percent_on_the_guest": 7}}, "0": {"nearest_atoms_Å": {"Si": [2.01], "C": [2.12, 2.54, 2.54]}, "largest_move_of_a_host_atom_Å": 1.13, "the_cell's_moment_μB": 0, "highest_filled_orbital": {"eV": 0.76, "percent_on_the_guest": 6}, "lowest_empty_orbital": {"eV": 3.56, "percent_on_the_guest": 0}}}}}, "structure": {"host": {"relaxed_in": "r²SCAN", "relaxed_by": "our DFT code", "cell": {"a": 3.078, "c": 10.077}, "sites": [["Si", "2a", 0, 0, 0], ["Si", "2b", "1/3", "2/3", 0.2501], ["C", "2a", 0, 0, 0.1874], ["C", "2b", "1/3", "2/3", 0.4381]], "starting_structure": "a calculated one from the Alexandria database"}, "defect_in_r²SCAN": {"supercell_vectors_Å": [[0.0, 0.0, 10.077], [9.233, 5.331, 0.0], [0.0, 10.662, 0.0]], "the_16_nearest_atoms_from_the_guest_by_charge_Å": {"+2": [["C", 0.46, -0.28, 1.66], ["Si", 0.45, -0.27, -2.06], ["C", -1.21, 0.7, -1.76], ["Si", 0.45, 1.64, 1.83], ["Si", -1.21, -1.22, 1.83], ["C", 2.01, 0.67, -1.68], ["C", 0.42, -2.08, -1.68], ["C", -1.1, 2.39, 0.98], ["C", -2.62, -0.26, 0.98], ["Si", -1.13, 2.45, -0.96], ["Si", -2.69, -0.25, -0.96], ["Si", 2.06, -1.2, 1.71], ["C", 1.94, 2.39, 0.98], ["Si", 1.94, 2.41, -0.94], ["C", -1.1, -2.89, 0.98], ["Si", -1.13, -2.9, -0.94]], "+1": [["C", 0.08, 0.14, 2.01], ["Si", 0.06, 0.12, -2.04], ["C", -1.57, -0.82, -1.74], ["Si", 0.07, -1.74, 1.85], ["C", 1.68, -0.81, -1.72], ["C", 0.07, 1.96, -1.7], ["Si", -1.54, 1.06, 1.83], ["Si", 1.68, 1.06, 1.81], ["C", -1.45, -2.51, 0.99], ["Si", -1.47, -2.54, -0.94], ["C", 1.59, -2.51, 0.99], ["C", -2.97, 0.13, 0.99], ["Si", 1.6, -2.53, -0.93], ["Si", -3.01, 0.12, -0.94], ["C", 3.11, 0.13, 0.98], ["Si", -1.47, 2.77, -0.93]], "0": [["Si", 0.0, 0.02, -2.0], ["C", 0.0, 0.03, 2.12], ["C", 0.0, -1.85, -1.71], ["C", 1.62, 0.96, -1.7], ["C", -1.62, 0.96, -1.71], ["Si", 1.59, -0.89, 1.86], ["Si", -1.6, -0.89, 1.86], ["Si", 0.0, 1.86, 1.85], ["Si", 1.53, -2.63, -0.92], ["C", 1.52, -2.61, 1.0], ["Si", -1.54, -2.63, -0.92], ["C", -1.53, -2.61, 1.0], ["Si", 3.06, 0.02, -0.91], ["Si", -3.06, 0.03, -0.91], ["C", 3.04, 0.02, 1.0], ["C", -3.04, 0.02, 1.0]]}}}, "notes": {"on all the methods": ["Where this defect is positive, the Ar atom itself probably stays neutral, and the carriers lie mostly on the host's atoms, so those levels aren't Ar's own. It wasn't tested whether the same distortion would hold them without the Ar, and no barrier to it was calculated.", "Charges from +2 to −2 were calculated, in a supercell of 96 atoms whose images lie 10.1 Å apart. There, at one mean-value k-point, away from Γ, VASP relaxed 67 defect structures with PBEsol, and then, with r²SCAN, the best at each charge that the defect held. A relaxation stops, often at its first step in the second functional, once it is predicted to gain under 4 meV more in the first or 8 meV in the second (16 after its first step), and that gain is counted. One that runs out of steps may have up to 50 meV left. The size correction (after Kumagai and Oba) uses a static permittivity of 9.8 to 10.4 by axis. Of the structures in PBEsol, 36 began from random places, at charges of +2, +1 and 0, and two of these came to no usable end. Where PBEsol left other forms near the best there, the lowest few were relaxed in r²SCAN too. That stage, with its finds carried to nearby charges, lowered the first supercell's own state by 0.92 eV at +2, 0.99 eV at +1 and 1.28 eV at 0. Since the first supercell's size can decide between close structures, one more of them, at a charge of +1, was relaxed in r²SCAN in a larger one too. No clearly lower state came of that.", "Only its likeliest places and some random ones were calculated, so a lower one may have been missed.", "A guest that takes a host atom's site, and leaves that atom between the others, can count as this defect too, but the search often misses such forms. The values aren't compared with those of the two as separate defects, which may cost less.", "Only the nearest neighbours are listed, so longer bonds may be left out.", "Every value leaves out spin–orbit coupling, which in r²SCAN hardly changes the host's gap.", "The host was relaxed with its symmetry kept. On a coarser k-mesh that both codes took, VASP's gap with the supercell's PAW files differs from our DFT code's in HSE06 by +0.004 eV (+0.1%), and in DD-RSH-CAM by +0.027 eV (+0.8%).", "DD-RSH-CAM's share of exact exchange comes from the electronic permittivity in r²SCAN, and wasn't made self-consistent. Fitted to the screening in the random-phase approximation on r²SCAN's bands, its inverse range is 1.45 Å⁻¹.", "The search can still miss a lower structure. In 91 settled defects of a random sample, twelve further random starting structures at each charge that they held lowered the least energy at some Fermi level by over 0.1 eV in 11, in r²SCAN's first supercell. The median of those falls was 0.4 eV (17% of the gap), and the largest 1.9 eV. Counting unstable charges too, 27 of 424 states fell by over 0.1 eV. This record's values include no such further random structures.", "To scale any error here, 0.1 eV is 3.2% of this crystal's gap in HSE06. The tests and other runs of ours that the methods' notes cite mostly used earlier builds of the programs."], "on r²SCAN": ["Aligned by the mean electrostatic potential, HSE06's valence-band top lies 0.48 eV below r²SCAN's, and its conduction-band bottom 0.05 eV above r²SCAN's, whose gap is 2.61 eV with the supercell's settings. Unless it is said below, a deep level stays put while those edges move, so its depth changes by that edge's shift.", "With r²SCAN, VASP also relaxed the states that are stable or nearly so in a larger supercell, of 184 atoms whose images lie 13.0 Å apart, and corrected them likewise. That changed their energies by −0.19 eV at +2, −0.13 eV at +1 and +0.09 eV at 0. The results include those changes, while the structures are the first cell's. Any other charge takes the change of the nearest one that was repeated. Counting from the valence-band top, the first cell alone gave (+2/+1) at 1.31 eV; (+1/0) at 1.54 eV. A still larger cell might move (+1/0) and the formation energy by up to as much again, either way.", "At a charge of 0, it has 1 Si at 2.00 Å and 1 C at 2.12 Å, and one C atom has moved 1.1 Å away from it. At a charge of +1, with one unpaired electron and 52% of the atoms' spin on one C, it has 1 C at 2.02 Å and 1 Si at 2.04 Å, and one Si atom has moved 1.1 Å away from it. At a charge of +2, it has 1 C at 1.75 Å and 1 Si at 2.13 Å, and one Si atom has moved 1.1 Å away from it.", "At a charge of 0 the defect can capture a hole from the valence-band top, which frees 1.76 eV. The atoms then move, by 1.2 amu^½ Å in mass-weighted distance, and give 0.56 eV to phonons, so the emission peaks at 1.20 eV. That relaxation includes its change of −0.07 eV from the first supercell to the larger one in r²SCAN, since that cell changed the two charges' energies unequally. Of the first supercell's 0.63 eV, 0.09 eV is the correction for the cell's size, mostly for the ions' polarisation beyond it. The motion and its forces are only those within the cell. By the forces that set off that motion, the phonons' mean energy is 85 meV, and so the Huang–Rhys factor is 6.6. That makes the band 0.51 eV wide at half its height in the cold, and 0.53 eV at 300 K. The two states' parabolas cross 0.65 eV up, which is the classical barrier to capture without light. Any error in HSE06's gap passes into these energies. Stiff modes rule the phonons' mean energy, so the Huang–Rhys factor is a lower bound. In our tests of an earlier version of this method in GaN, emission peaks were 0.15 to 0.9 eV too low, or 4 to 26% of its gap.", "HSE06 often makes so wide a gap too narrow, by a few tenths of an eV or, in the widest, by over 2 eV, so levels may lie further from one edge or both than is given, and one just inside the true gap may be missed. The edges' error also passes into the formation energies of charged states, and of those with a shallow or localised carrier.", "The chemical potentials rest on energies at 0 K in r²SCAN, by our DFT code, of the elements, the host and any competing phases, each relaxed within its symmetry and searched for lower magnetic states in small cells. Those phases were picked from lists of known and predicted crystals by earlier calculations and learned potentials' estimates, so one may have been missed. Unmeasured cells that seem to be only the host with a little of the guest weren't counted."], "on HSE06": ["Our DFT code then relaxed the perfect cell and three of the defect's structures in HSE06, on the same lattice. The perfect cell's atoms hardly moved. The valence-band top and the gap of 3.14 eV are HSE06's by our DFT code for the crystal's own cell, whose atoms were relaxed likewise, but on a k-mesh and with its symmetry kept. That hardly changed the gap.", "At each structure's end our DFT code searched for a lower electronic state, with the net spin free. The atoms were held in that search, so it can miss a state that is lower only once they have moved. For the states that count it found none more than 0.03 eV lower.", "With r²SCAN, VASP also relaxed the states that are stable or nearly so in a larger supercell, of 184 atoms whose images lie 13.0 Å apart, and corrected them likewise. That changed their energies by −0.19 eV at +2, −0.13 eV at +1 and +0.09 eV at 0. HSE06 wasn't run in that cell, and its energies at those charges are given the same changes. A still larger cell might move a level by up to as much again, either way. Any other charge takes the change of the nearest one that was repeated.", "As the Fermi level rises through the gap, the defect's charge goes from +2 to +1, then 0. (+2/+1) lies 1.38 eV above the valence-band top and 1.76 eV below the conduction-band bottom. (+1/0) lies 1.57 eV above the valence-band top and 1.57 eV below the conduction-band bottom. No negative state was found to be stable in the gap.", "Counting from the valence-band top, the study from r²SCAN's energies, in the same gap, has (+2/+1) at 1.37 eV; (+1/0) at 1.76 eV.", "At a charge of 0, it has 1 Si at 2.02 Å and 1 C at 2.12 Å, and one C atom has moved 1.1 Å away from it. At a charge of +1, with one unpaired electron and 37% of the atoms' spin on one C, it has 1 C at 2.01 Å and 1 Si at 2.05 Å, and one Si atom has moved 1.1 Å away from it. At a charge of +2, it has 1 C at 1.73 Å, and one Si atom has moved 1.1 Å away from it.", "The defect's own relaxation in HSE06 gained 0.02 eV at +2, 0.01 eV at +1 and 0.01 eV at 0.", "At a charge of 0 the defect can capture a hole from the valence-band top, which frees 1.57 eV. The atoms then move, by 1.1 amu^½ Å in mass-weighted distance, and give 0.64 eV to phonons, so the emission peaks at 0.93 eV. Of that relaxation, 0.09 eV is the correction for the cell's size, mostly for the ions' polarisation beyond it. The motion and its forces are only those within the cell. By the forces that set off that motion, the phonons' mean energy is 87 meV, and so the Huang–Rhys factor is 7.4. That makes the band 0.55 eV wide at half its height in the cold, and 0.57 eV at 300 K. The two states' parabolas cross 0.34 eV up, which is the classical barrier to capture without light. Any error in HSE06's gap passes into these energies. Stiff modes rule the phonons' mean energy, so the Huang–Rhys factor is a lower bound. This hybrid's light, as it's calculated here, wasn't checked against measurement.", "The charge +1 is stable by only 0.10 eV, which is within this method's error, so it may not be stable at all. HSE06 often makes so wide a gap too narrow, by a few tenths of an eV or, in the widest, by over 2 eV, so levels may lie further from one edge or both than is given, and one just inside the true gap may be missed.", "The search can miss holes that are trapped on separate anions, and the hybrid was given a further start for them only where its notes say so, on one choice of atoms. So a state with several holes may lie lower than any here, by some tenths of an eV or more, which would move or add levels on the valence band's side."], "on DD-RSH-CAM": ["Our DFT code then relaxed the perfect cell and three of the defect's structures in DD-RSH-CAM, on the same lattice. The perfect cell's atoms hardly moved. The valence-band top and the gap of 3.34 eV are DD-RSH-CAM's by our DFT code for the crystal's own cell, whose atoms were relaxed likewise, but on a k-mesh and with its symmetry kept. That hardly changed the gap. DD-RSH-CAM's share of exact exchange falls from 100% at short range to 15% at long range, which is the inverse of the crystal's electronic permittivity, and is half way between at 0.3 Å.", "At each structure's end our DFT code searched for a lower electronic state, with the net spin free. The atoms were held in that search, so it can miss a state that is lower only once they have moved. For the states that count it found none more than 0.03 eV lower.", "With r²SCAN, VASP also relaxed the states that are stable or nearly so in a larger supercell, of 184 atoms whose images lie 13.0 Å apart, and corrected them likewise. That changed their energies by −0.19 eV at +2, −0.13 eV at +1 and +0.09 eV at 0. DD-RSH-CAM wasn't run in that cell, and its energies at those charges are given the same changes. A still larger cell might move a level by up to as much again, either way. Any other charge takes the change of the nearest one that was repeated.", "As the Fermi level rises through the gap, the defect's charge goes from +2 to +1, then 0. (+2/+1) lies 1.53 eV above the valence-band top and 1.81 eV below the conduction-band bottom. (+1/0) lies 1.73 eV above the valence-band top and 1.61 eV below the conduction-band bottom. No negative state was found to be stable in the gap.", "Counting from the valence-band top, the study from r²SCAN's energies, in HSE06's gap of 3.1 eV, has (+2/+1) at 1.37 eV; (+1/0) at 1.76 eV. That puts (+2/+1) 1.77 eV and (+1/0) 1.38 eV below HSE06's conduction-band bottom.", "At a charge of 0, it has 1 Si at 2.01 Å and 1 C at 2.12 Å, and one C atom has moved 1.1 Å away from it. At a charge of +1, with one unpaired electron and 38% of the atoms' spin on one C, it has 1 C at 2.01 Å and 1 Si at 2.04 Å, and one Si atom has moved 1.1 Å away from it. At a charge of +2, it has 1 C at 1.73 Å, and one Si atom has moved 1.1 Å away from it.", "The defect's own relaxation in DD-RSH-CAM gained 0.01 eV at +2, 0.01 eV at +1 and 0.01 eV at 0.", "At a charge of 0 the defect can capture a hole from the valence-band top, which frees 1.73 eV. The atoms then move, by 1.1 amu^½ Å in mass-weighted distance, and give 0.65 eV to phonons, so the emission peaks at 1.08 eV. Of that relaxation, 0.09 eV is the correction for the cell's size, mostly for the ions' polarisation beyond it. The motion and its forces are only those within the cell. By the forces that set off that motion, the phonons' mean energy is 87 meV, and so the Huang–Rhys factor is 7.5. That makes the band 0.56 eV wide at half its height in the cold, and 0.58 eV at 300 K. The two states' parabolas cross 0.45 eV up, which is the classical barrier to capture without light. Any error in DD-RSH-CAM's gap passes into these energies. Stiff modes rule the phonons' mean energy, so the Huang–Rhys factor is a lower bound. This hybrid's light, as it's calculated here, wasn't checked against measurement.", "The charge +1 is stable by only 0.10 eV, which is within this method's error, so it may not be stable at all.", "The search can miss holes that are trapped on separate anions, and the hybrid was given a further start for them only where its notes say so, on one choice of atoms. So a state with several holes may lie lower than any here, by some tenths of an eV or more, which would move or add levels on the valence band's side."]}, "run_times": ["HSE06 single point, with a search for lower states, in our DFT code (96 atoms): 147 s on 8 vCPUs (AMD EPYC).", "HSE06 relaxation, with a search for lower states, in our DFT code, 5 runs (96 to 97 atoms): 65 to 630 s each on 8 vCPUs (AMD EPYC, Intel Xeon).", "HSE06 band edges of the host in our DFT code, 2 runs (8 atoms): 6 to 9 s each on 16 vCPUs (AMD EPYC).", "HSE06 relaxation of the host's own cell in our DFT code (8 atoms): 11 s on 8 vCPUs (AMD EPYC).", "DD-RSH-CAM single point, with a search for lower states, in our DFT code (96 atoms): 237 s on 8 vCPUs (AMD EPYC).", "DD-RSH-CAM relaxation, with a search for lower states, in our DFT code, 5 runs (96 to 97 atoms): 75 to 535 s each on 8 vCPUs (AMD EPYC, Intel Xeon).", "DD-RSH-CAM band edges of the host in our DFT code, 2 runs (8 atoms): 7 to 9 s each on 16 vCPUs (AMD EPYC).", "DD-RSH-CAM relaxation of the host's own cell in our DFT code (8 atoms): 19 s on 8 vCPUs (AMD EPYC).", "HSE06 single point, with a search for lower states, in our DFT code (97 atoms): 11 s on one H200.", "DD-RSH-CAM single point, with a search for lower states, in our DFT code (97 atoms): 23 s on one H200.", "HSE06 single point of a reference in our DFT code (1 atoms): 7 s on 8 vCPUs (Intel Xeon).", "r²SCAN single point, with a search for lower states, in our DFT code, 4 runs (96 to 97 atoms): 39 to 85 s each on 8 vCPUs (AMD EPYC, Intel Xeon).", "r²SCAN single point of a reference in our DFT code (1 atoms): 6 s on 8 vCPUs (Intel Xeon).", "G₀W₀ of the host in our DFT code (8 atoms): 7 s on 16 vCPUs (AMD EPYC).", "G₀W₀ of a doped supercell in our DFT code, 2 runs (97 atoms): 55 to 60 s each on 16 vCPUs (AMD EPYC, Intel Xeon)."]}